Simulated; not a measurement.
{"film": "amorphous Ta₂O₅", "guest": "Ta", "charge": "+5", "method": "Plane-wave PAW DFT in our DFT code, at Γ, in fixed periodic cells with one added atom of the guest. Many starts were proposed by a learned potential, and r²SCAN found every structure here, with a cutoff of 330 eV, coarse grids and a held total spin. Energies are single points at those structures, with a free spin and the program's search for lower electronic states, in r²SCAN, r²SCAN+rVV10 and PBEsol at 570 eV, and in HSE06 and DD-PBE0 at 510 eV. (The cutoffs are smooth, and the program's warnings quote their upper ends, 10% higher.) Another method may prefer another site, spin or path than r²SCAN's. DD-PBE0 is PBE0 with 1/ε∞ of exact exchange, here 0.23. A full shell with a wide gap was tested for a magnetic state only in r²SCAN. There is no spin–orbit coupling, and no thermal or zero-point term. A cell's highest filled and lowest empty Kohn–Sham levels are given where they lie at the guest, shifted for its images, which can put them outside the gap.", "cells": "The film is modelled by 6 periodic cells, with no surface, which were chosen from 8 for a low energy and a wide gap. First the learned potential PET-MAD-S 1.6 quenched them from the melt at a median rate of about 70 K/ps, with springs to keep hot anions from pairing. r²SCAN, in an earlier build of our DFT code, then aged each by keeping whichever of over 100 local disturbances lowered it, and r²SCAN+rVV10 relaxed it to zero stress. This record uses 3 of them.", "check_against_measurements": "This film and charge haven't been checked. In the method's main check, which it missed, singly charged ions' barriers in SiO₂ and As₂Se₃ were about a quarter too low. Six looser comparisons were from 56% too low to 31% too high, and four disputed or doubtful measurements were missed by factors of 2 to 9.", "known_errors": "Cells' barriers scatter by a median 21% of their mean. A missed chain leaves a barrier too high, and a missed site too low. Searched twice as hard from another seed, 11 barriers under 2.8 eV moved by a mean of 7% (37% at worst). Higher ones are usually too high: 11 moved by a mean of 12% (39% at worst), mostly downwards. The RPA, at r²SCAN's structures, differed from 113 full shells' barriers by a mean of 4%, and VASP's r²SCAN from 14 barriers by 1%. In cells four times as large, 9 barriers at charge +1 moved by a mean of 1.4%, and 3 other saddles weren't found again. Real films have rarer and deeper traps, and other defects, than a few small cells do.", "film_alone": {"atoms_in_a_cell": {"O": 75, "Ta": 30}, "density_g_per_cm3": 7.82, "r²SCAN_permittivity_at_Γ_as_a_median_of_three_cells": {"static": 22.33, "optical": 4.35}, "gap_at_Γ_eV": {"r²SCAN": 3.74, "r²SCAN+rVV10": 3.73, "PBEsol": 3.27, "HSE06": 4.81, "DD-PBE0": 5.39}}, "definitions": "A cell's barrier is the highest top on the lowest chain of hops found that takes the guest from its lowest site to a site at least 10 Å away, and counts from the lowest site. The search, in r²SCAN, pulled the guest from the low sites in many directions, ran elastic bands between some of them, converged the saddles that mattered, and relaxed to both sides of each. The other methods were run only at the first site and r²SCAN's one or two highest tops, so they can miss their own highest. It's that atom's own barrier, with no field and no other defect. The charge is the whole cell's, and the barrier has no correction for its images. The film's strain energy is that of its atoms as they stand, with the guest taken away, over the untouched film. Its lasting change compares the last site with the first, each emptied and relaxed. Two of the film's atoms count as bonded up to 0.33 Å over their covalent radii's sum, unless both are Si, Ge, B or P and they share two or more N, O or C neighbours. A bond is listed as broken or made only if their distance also changes by over 0.5 Å, and a metal's contacts with metals, Si or Ge aren't listed.", "this_charge's_mean_energy_over_the_stablest_at_mid-gap_eV": {"r²SCAN": 0.0, "HSE06": 0.0}, "methods_spread_percent_of_r²SCAN's": 10, "methods_agree_on_the_cells'_order": true, "rates": {"about": "log₁₀ of the rate a second of such a move, from each method's mean barrier, with an assumed prefactor of 10¹³ a second, no field, and the film and the charge unchanged. An error of 0.2 eV is 1.5 powers of ten at 400 °C.", "100 °C": {"r²SCAN": -33.1, "r²SCAN+rVV10": -32.9, "PBEsol": -29.5, "HSE06": -34.0, "DD-PBE0": -33.9, "r²SCAN's_slowest_and_fastest_cells": [-50.1, -22.2]}, "400 °C": {"r²SCAN": -12.5, "r²SCAN+rVV10": -12.5, "PBEsol": -10.6, "HSE06": -13.1, "DD-PBE0": -13.0, "r²SCAN's_slowest_and_fastest_cells": [-22.0, -6.5]}}, "by_cell": {"cell 2": {"search": "11 paths that a learned potential proposed, 516 pulls and 22 bands met 434 sites and 85 converged saddles, in 36,084 force calls, of which the last 8,937 gained little or nothing.", "r²SCAN": {"lowest_site": {"film's_bonds_changed": {"broken": {"Ta–O": 27}, "made": {"Ta–O": 24}}, "neighbours_Å": "O 1.90, O 1.90, O 1.90, O 2.06, O 2.12, O 2.29", "guest's_Bader_charge_e": 3.04, "cell's_moment_μB": 0, "film's_strain_energy_eV": 10.42}, "highest_top": {"distance_from_the_lowest_site_Å": 3.2, "film's_bonds_changed_since_then": {"broken": {"Ta–O": 14}, "made": {"Ta–O": 16}}, "neighbours_Å": "O 1.87, O 1.94, O 1.96, O 2.00, O 2.07, O 2.54, O 2.64", "guest's_Bader_charge_e": 2.98, "cell's_moment_μB": 0, "lowest_empty_level": {"over_the_film's_valence_edge_eV": 2.8, "share_on_the_guest": 0.32}, "film's_strain_energy_eV": 12.03}, "hops": [{"top_eV": 1.62, "neighbours_at_the_top_Å": "O 1.88, O 1.93, O 2.00, O 2.05, O 2.12, O 2.21, O 2.80", "next_site_eV": 0.26, "neighbours_there_Å": "O 1.90, O 1.91, O 1.99, O 2.02, O 2.11, O 2.12", "guest_moves_Å": 0.1, "film's_largest_move_Å": 2.7, "lesser_sites_passed": 2}, {"top_eV": 4.67, "neighbours_at_the_top_Å": "O 1.87, O 1.94, O 1.96, O 2.00, O 2.07, O 2.54, O 2.64", "next_site_eV": 2.36, "neighbours_there_Å": "O 1.89, O 1.96, O 2.06, O 2.08, O 2.10, O 2.11, O 2.15", "guest_moves_Å": 4.4, "film's_largest_move_Å": 3.4, "lesser_sites_passed": 5}, {"top_eV": 4.11, "neighbours_at_the_top_Å": "O 1.93, O 1.97, O 2.01, O 2.02, O 2.12, O 2.20, O 2.25", "next_site_eV": 2.7, "neighbours_there_Å": "O 1.96, O 1.98, O 1.98, O 2.02, O 2.06, O 2.08, O 2.26", "guest_moves_Å": 0.4, "film's_largest_move_Å": 2.1}, {"top_eV": 4.14, "next_site_eV": 1.96, "guest_moves_Å": 2.4, "film's_largest_move_Å": 1.6, "lesser_sites_passed": 4}, {"top_eV": 4.48, "next_site_eV": 1.67, "neighbours_there_Å": "O 1.82, O 1.97, O 1.97, O 2.07, O 2.12, O 2.16", "guest_moves_Å": 2.8, "film's_largest_move_Å": 2.5, "lesser_sites_passed": 9}, {"top_eV": 3.76, "neighbours_at_the_top_Å": "O 1.78, O 1.87, O 1.90, O 2.04, O 2.50, O 2.89", "next_site_eV": 3.03, "neighbours_there_Å": "O 1.81, O 1.82, O 1.83, O 1.85", "guest_moves_Å": 2.1, "film's_largest_move_Å": 1.5, "lesser_sites_passed": 2}], "film's_bonds_changed_at_the_end": {"broken": {"Ta–O": 26}, "made": {"Ta–O": 29}}, "lasting_change_in_the_film_eV": 0.38}}, "cell 3": {"search": "3 paths that a learned potential proposed, 995 pulls and 45 bands met 653 sites and 108 converged saddles, in 59,481 force calls, of which the last 8,453 gained little or nothing. It had gone on from a lower site that was found after it first ended.", "r²SCAN": {"lowest_site": {"film's_bonds_changed": {"broken": {"Ta–O": 4}, "made": {"Ta–O": 4}}, "guest's_Bader_charge_e": 3.05, "cell's_moment_μB": 0, "film's_strain_energy_eV": 11.09, "atoms_within_3.6_Å_of_the_guest_xyz": "O 1.56 0.37 0.90; O 0.30 -0.27 -1.83; O -1.55 -0.26 1.09; O -0.48 1.84 -0.28; O 0.12 -2.17 0.21; O 2.64 -1.53 -0.37; O -2.30 -2.03 -0.89; O -2.83 0.30 -1.91; Ta 3.47 0.11 0.16; Ta -2.97 0.59 1.94"}, "highest_top": {"distance_from_the_lowest_site_Å": 4.1, "film's_bonds_changed_since_then": {"broken": {"Ta–O": 9}, "made": {"Ta–O": 10}}, "guest's_Bader_charge_e": 3.0, "cell's_moment_μB": 0, "film's_strain_energy_eV": 11.46}, "hops": [{"top_eV": 2.56, "next_site_eV": 1.62, "neighbours_there_Å": "O 1.87, O 1.89, O 1.89, O 1.99, O 2.06", "guest_moves_Å": 1.7, "film's_largest_move_Å": 1.2, "lesser_sites_passed": 5}, {"top_eV": 2.91, "neighbours_at_the_top_Å": "O 1.84, O 1.85, O 1.98, O 1.98, O 2.07", "next_site_eV": 1.2, "neighbours_there_Å": "O 1.85, O 1.87, O 1.91, O 1.98, O 2.07", "guest_moves_Å": 0.2, "film's_largest_move_Å": 2.5}, {"top_eV": 2.03, "next_site_eV": 1.02, "neighbours_there_Å": "O 1.93, O 1.96, O 1.98, O 2.08, O 2.08, O 2.15, O 2.16", "guest_moves_Å": 1.8, "film's_largest_move_Å": 1.4, "lesser_sites_passed": 3}, {"top_eV": 2.95, "next_site_eV": 2.34, "neighbours_there_Å": "O 1.83, O 1.89, O 1.97, O 2.05, O 2.13, O 2.20", "guest_moves_Å": 3.1, "film's_largest_move_Å": 1.3, "lesser_sites_passed": 3}, {"top_eV": 2.94, "neighbours_at_the_top_Å": "O 1.88, O 1.95, O 2.01, O 2.05, O 2.05, O 2.24", "next_site_eV": 1.53, "neighbours_there_Å": "O 1.93, O 1.96, O 2.03, O 2.06, O 2.07, O 2.18, O 2.19", "guest_moves_Å": 3.9, "film's_largest_move_Å": 1.5, "lesser_sites_passed": 9}, {"neighbours_at_the_top_Å": "O 1.83, O 1.91, O 1.94, O 2.00, O 2.02, O 2.77", "next_site_eV": 2.49, "neighbours_there_Å": "O 1.93, O 2.00, O 2.01, O 2.02, O 2.03, O 2.09, O 2.51", "guest_moves_Å": 1.6, "film's_largest_move_Å": 0.9, "lesser_sites_passed": 2}], "film's_bonds_changed_at_the_end": {"broken": {"Ta–O": 8}, "made": {"Ta–O": 8}}, "lasting_change_in_the_film_eV": -2.68}}}, "run_times": ["further relaxations at one charge, in r²SCAN at the searches' cutoff, in our DFT code, 3 runs (106 atoms): 78 to 84 s each on one H100.", "a stretch of the search for hops, in r²SCAN at the searches' cutoff, in our DFT code, 16 runs (106 atoms): 281 to 1,677 s each on one H100.", "searches for saddles and their ends with a learned potential, and not DFT, 10 runs (106 atoms): 333 to 828 s each on one shared H100.", "saddles from proposed paths, in r²SCAN at the searches' cutoff, in our DFT code, 4 runs (106 atoms): 92 to 416 s each on one H100.", "bands that could complete a lower chain, in r²SCAN at the searches' cutoff, in our DFT code, 5 runs (106 atoms): 29 to 49 s each on one H100.", "relaxations of the film with the guest taken out, in r²SCAN at the searches' cutoff, in our DFT code, 5 runs (105 atoms): 160 to 693 s each on 4 vCPUs (AMD EPYC 9755).", "single points in r²SCAN, with the search for lower states, in our DFT code, 14 runs (105 to 106 atoms): 248 to 1,437 s each on 8 vCPUs (AMD EPYC 9755).", "single points in r²SCAN, then r²SCAN+rVV10, then PBEsol, with the search for lower states, in our DFT code, 9 runs (106 atoms): 172 to 247 s each on 8 vCPUs (AMD EPYC 9755).", "single points in HSE06, then DD-PBE0, with the search for lower states, in our DFT code, 9 runs (106 atoms): 16 to 36 s each on one H100.", "single point with r²SCAN, then the RPA, in our DFT code, 3 runs (106 atoms): 44 to 47 s each on one H100.", "a stretch of the search for hops, in r²SCAN at the searches' cutoff, in our DFT code (106 atoms): 8,078 s on 16 vCPUs (AMD EPYC 9755)."]}